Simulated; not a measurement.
{"material": "amorphous SiO₂/largely crystalline HfO₂ with an oxide layer of 50% Mg and 50% W, at 3.6×10¹⁴ cations/cm²", "family": "thinner and thicker dipole layers between amorphous silica and largely crystalline hafnia", "design": {"dopant": "Mg", "codopant": "W", "share": 50, "cations": 4}, "added_cations_1e14_per_cm2": {"Mg": 1.81, "W": 1.81}, "method": "Learned potentials made this structure. NEP89 quenched the two films, and PET-MAD relaxed them, and then, with every mass set to 25 u, melted the middle of the stack at 5000 K, held it at 3200 K for 4.5 ps, cooled it to 1400 K in 9 ps and then to 100 K, and relaxed it. r²SCAN at 500 eV (PAW, Γ point, dipole correction) then relaxed it for up to 12 steps, towards 0.12 eV/Å. Atoms tagged 0 stayed where the potentials put them, and those tagged 2 moved as one body. The undoped stacks' and crystalline oxides' values were calculated beforehand in the DFT code, with the same PAW files. A threshold shift is the vacuum step of a blank, which is the same stack with a layer of HfO₂, less this stack's. The blank's layer has as many cations as this one. What HSE06 adds to the blank is taken from a blank with eight. No cell was tested for whether bonds still join the silica to the hafnia.", "check_against_measurements": "At this dose the method failed its check. With La, Al and Y, mean shifts from the blank were 0.165 V off, where predicting no shift gives 0.166, though the three came out in the measured order. From the stack with no layer, which wasn't the check's zero, they were 0.05 V off. The measured values were interpolated or scaled from other doses, and the other elements and quantities are unchecked at this one. Measured with Mg alone, in other stacks: −0.2 V (Ritzenthaler et al., ICICDT 2015) and −0.5 V (Sato et al., VLSI Symposium 2008), both at unknown doses. No measured shift was compared for W.", "limits": "There is no silicon channel, gate metal or fixed charge, and the layer was put at the interface by hand. The potentials have no explicit long-range electrostatics. PET-MAD's energies favour large dipoles more than r²SCAN's do, so it probably exaggerates differences between layers. The slab's free faces can set its gap. The melt's height is fixed by an assumed volume for each oxide, which the added thickness mostly repeats.", "note": "This is one small glass. Its step scatters from glass to glass by 0.6 to 1.2 V, depending on the layer, so only the mean of many is a prediction. A state's shares are as the DFT code divides it among the atoms, and another division would give other shares.", "zero_of_the_shifts": "The blank only adds HfO₂ to HfO₂, which should shift nothing, yet its vacuum step lies 0.21 ± 0.05 V from that of the stack with no layer, for an unknown cause. So the zero of these shifts is unsure by about that much, and those from the blank were mostly more negative than the measured ones.", "threshold_shift_of_all_cells_V": {"mean": -0.209, "standard_error": 0.069, "cells": 128, "mean_from_the_stack_with_no_layer": 0.004}, "r2SCAN": {"vacuum_step_hafnia_less_silica_eV": -1.477, "slab_gap_eV": 3.808, "highest_filled_state_shares": {"Si": 0.02, "O": 0.95, "Hf": 0.01, "Mg": 0.01, "W": 0.0}, "lowest_empty_state_shares": {"Si": 0.01, "O": 0.38, "Hf": 0.07, "Mg": 0.0, "W": 0.53}, "threshold_shift_V": -0.347, "largest_force_left_eV_per_angstrom": 0.071, "dopants": {"Mg": {"effective_coordination_number": 3.84, "oxygen_bond_angstrom": 2.026, "share_of_its_oxygens_on_Si": 0.44, "share_of_its_oxygens_on_Hf": 0.67}, "W": {"effective_coordination_number": 4.5, "oxygen_bond_angstrom": 1.827, "share_of_its_oxygens_on_Si": 0.2, "share_of_its_oxygens_on_Hf": 0.6}}, "Si_O_Si_bridges": 43, "oxygens_on_one_Si": 10, "O_O_bonds": 0}, "structure_from_the_learned_potentials": {"cell_angstrom": [10.5, 10.5, 28.0], "elements": "Si O Si O O O O O O Si O O Si O O O Si O O O Si O O O Si O O O O O Si O Si Si Si Si Si Si O O O O O Si Si O O O Si O O Si O Si Si O O Si O Si O O O O Si O O O O O Si O O Hf O O O O O O O O Hf Hf O Hf O O Hf O O O O O O O O O Hf Hf Hf Hf Hf Hf Hf O Hf O O O O O Hf Hf Hf Hf O O O Hf O O O Hf O O O Hf O O O O O Hf Hf O O O O Hf O Hf O O Mg O O O W O O O O W Mg O", "tags": "001010011000010001111111000001010000111000110110110101100110010001101110211221221112112121212112221212111221111211212211222211222212122112121221111111111111", "positions_angstrom": [[4.132, 8.754, 5.954], [2.688, 8.373, 5.252], [1.342, 0.114, 11.811], [7.721, 10.191, 6.315], [9.98, 6.981, 11.637], [3.812, 10.216, 6.562], [1.936, 1.716, 6.072], [3.92, 2.796, 10.26], [4.082, 8.586, 12.374], [5.612, 3.394, 6.666], [0.353, 2.418, 8.162], [10.269, 0.332, 6.668], [8.254, 7.881, 8.489], [9.427, 2.654, 10.382], [8.756, 3.938, 7.924], [3.432, 5.638, 8.372], [9.342, 2.672, 8.756], [3.896, 0.15, 10.402], [5.316, 6.543, 11.26], [6.122, 1.428, 10.061], [4.71, 8.004, 10.965], [6.217, 4.074, 10.616], [2.158, 0.085, 16.858], [1.494, 6.59, 10.182], [0.407, 1.832, 6.624], [3.043, 1.366, 8.342], [9.001, 9.326, 8.472], [4.945, 4.82, 6.242], [0.233, 7.231, 5.573], [1.191, 9.042, 11.367], [9.237, 6.753, 6.012], [3.64, 7.85, 9.764], [8.638, 3.799, 6.297], [2.546, 6.866, 8.997], [3.883, 5.871, 6.817], [1.753, 7.31, 6.099], [0.999, 7.426, 11.504], [8.391, 10.282, 18.463], [1.662, 1.196, 10.617], [9.83, 2.774, 5.796], [2.514, 5.866, 5.922], [5.71, 3.415, 8.27], [9.912, 3.154, 12.976], [4.044, 10.008, 13.191], [7.04, 8.724, 6.096], [5.489, 4.539, 13.007], [2.568, 0.181, 12.926], [8.46, 1.379, 8.278], [5.487, 2.932, 9.789], [10.426, 0.706, 12.265], [4.424, 7.41, 6.842], [8.392, 7.132, 11.568], [5.634, 8.903, 5.292], [6.165, 5.242, 11.711], [9.393, 1.993, 11.932], [9.16, 6.843, 7.635], [8.917, 5.226, 5.584], [3.068, 1.45, 9.913], [8.015, 7.436, 10.007], [3.354, 1.25, 6.773], [6.888, 8.104, 7.618], [1.732, 6.892, 12.857], [7.098, 3.296, 6.0], [4.581, 2.198, 6.262], [8.854, 0.055, 7.428], [4.32, 10.036, 14.792], [5.446, 4.631, 15.831], [1.863, 7.658, 7.719], [7.68, 5.72, 11.931], [5.885, 9.133, 10.565], [5.441, 0.182, 10.826], [8.114, 7.74, 5.349], [9.106, 1.586, 22.694], [9.456, 4.108, 14.625], [2.793, 5.006, 18.94], [6.297, 1.584, 22.744], [9.106, 5.088, 22.691], [7.153, 9.51, 14.735], [1.367, 3.335, 20.932], [3.862, 8.584, 22.695], [5.636, 3.537, 18.275], [7.997, 5.117, 19.056], [0.538, 9.311, 16.602], [10.401, 10.333, 22.32], [1.878, 8.389, 15.195], [3.748, 3.177, 18.618], [3.857, 1.591, 22.69], [10.29, 3.554, 16.583], [7.734, 1.585, 21.221], [3.94, 6.575, 14.42], [3.898, 6.834, 20.735], [4.468, 8.807, 17.63], [9.112, 8.586, 22.694], [0.061, 5.098, 18.59], [2.53, 8.568, 19.165], [3.854, 5.088, 22.695], [6.296, 5.084, 22.745], [3.892, 3.342, 20.735], [8.203, 7.665, 14.853], [5.151, 6.835, 22.321], [5.776, 9.25, 16.092], [2.485, 5.086, 21.219], [9.22, 3.566, 18.447], [6.708, 5.467, 17.271], [3.64, 6.992, 18.44], [6.617, 3.335, 20.931], [10.404, 6.835, 22.316], [8.466, 6.5, 16.92], [7.564, 3.6, 14.338], [8.065, 1.464, 18.953], [8.228, 8.717, 19.045], [9.143, 3.334, 20.737], [1.469, 4.724, 17.057], [3.301, 10.311, 18.476], [7.734, 5.085, 21.22], [6.526, 1.921, 17.414], [9.146, 10.334, 20.737], [1.047, 5.086, 22.742], [2.716, 3.206, 16.883], [9.388, 6.885, 18.626], [1.046, 1.584, 22.748], [6.303, 8.586, 22.746], [6.62, 10.334, 20.928], [5.146, 3.335, 22.318], [1.19, 5.206, 15.056], [4.586, 1.216, 17.588], [6.622, 6.836, 20.934], [5.154, 10.333, 22.319], [1.37, 10.336, 20.932], [3.896, 10.332, 20.738], [7.038, 10.335, 17.438], [9.146, 6.836, 20.734], [9.708, 8.79, 15.284], [2.489, 8.586, 21.221], [2.483, 1.586, 21.221], [2.589, 1.612, 19.187], [7.807, 3.535, 17.069], [1.373, 6.837, 20.926], [6.399, 7.36, 15.949], [10.397, 3.334, 22.321], [0.372, 7.807, 17.811], [7.738, 8.585, 21.222], [1.053, 8.584, 22.744], [5.453, 6.333, 18.415], [7.451, 10.198, 12.995], [4.105, 2.614, 14.389], [7.953, 8.211, 12.701], [6.212, 1.861, 15.498], [2.263, 6.736, 14.652], [5.382, 0.295, 12.49], [7.982, 1.335, 12.236], [9.06, 5.956, 14.312], [2.655, 6.399, 16.748], [5.692, 3.459, 14.53], [3.35, 1.433, 15.819], [9.774, 10.468, 17.684]]}, "structure_after_r2SCAN": {"cell_angstrom": [10.5, 10.5, 28.0], "elements": "Si O Si O O O O O O Si O O Si O O O Si O O O Si O O O Si O O O O O Si O Si Si Si Si Si Si O O O O O Si Si O O O Si O O Si O Si Si O O Si O Si O O O O Si O O O O O Si O O Hf O O O O O O O O Hf Hf O Hf O O Hf O O O O O O O O O Hf Hf Hf Hf Hf Hf Hf O Hf O O O O O Hf Hf Hf Hf O O O Hf O O O Hf O O O Hf O O O O O Hf Hf O O O O Hf O Hf O O Mg O O O W O O O O W Mg O", "tags": "001010011000010001111111000001010000111000110110110101100110010001101110211221221112112121212112221212111221111211212211222211222212122112121221111111111111", "positions_angstrom": [[4.132, 8.754, 5.954], [2.688, 8.373, 5.252], [1.288, 0.14, 11.736], [7.721, 10.191, 6.315], [9.905, 7.06, 11.574], [3.812, 10.216, 6.562], [1.936, 1.716, 6.072], [3.926, 2.811, 10.263], [4.069, 8.579, 12.327], [5.612, 3.394, 6.666], [0.353, 2.418, 8.162], [10.269, 0.332, 6.668], [8.254, 7.881, 8.489], [9.408, 2.676, 10.375], [8.756, 3.938, 7.924], [3.432, 5.638, 8.372], [9.342, 2.672, 8.756], [3.854, 0.17, 10.393], [5.288, 6.544, 11.138], [6.105, 1.416, 10.025], [4.692, 8.017, 10.911], [6.265, 4.053, 10.584], [1.949, 0.191, 16.701], [1.454, 6.596, 10.144], [0.407, 1.832, 6.624], [3.043, 1.366, 8.342], [9.001, 9.326, 8.472], [4.945, 4.82, 6.242], [0.233, 7.231, 5.573], [1.127, 9.086, 11.248], [9.237, 6.753, 6.012], [3.602, 7.886, 9.734], [8.638, 3.799, 6.297], [2.546, 6.866, 8.997], [3.883, 5.871, 6.817], [1.753, 7.31, 6.099], [0.926, 7.475, 11.417], [8.175, 10.382, 18.341], [1.625, 1.244, 10.575], [9.83, 2.774, 5.796], [2.514, 5.866, 5.922], [5.71, 3.415, 8.27], [9.866, 3.18, 12.957], [3.985, 10.015, 13.11], [7.04, 8.724, 6.096], [5.344, 4.582, 12.874], [2.51, 0.176, 12.846], [8.46, 1.379, 8.278], [5.491, 2.924, 9.778], [10.39, 0.734, 12.241], [4.424, 7.41, 6.842], [8.318, 7.167, 11.545], [5.634, 8.903, 5.292], [6.125, 5.256, 11.627], [9.355, 2.02, 11.916], [9.16, 6.843, 7.635], [8.917, 5.226, 5.584], [3.049, 1.484, 9.906], [7.94, 7.434, 9.983], [3.354, 1.25, 6.773], [6.888, 8.104, 7.618], [1.648, 6.959, 12.773], [7.098, 3.296, 6.0], [4.581, 2.198, 6.262], [8.854, 0.055, 7.428], [4.198, 10.045, 14.713], [5.256, 4.631, 15.672], [1.863, 7.658, 7.719], [7.622, 5.749, 11.914], [5.849, 9.145, 10.502], [5.406, 0.183, 10.786], [8.114, 7.74, 5.349], [8.807, 1.708, 22.523], [9.324, 4.194, 14.535], [2.522, 5.101, 18.796], [5.998, 1.706, 22.573], [8.808, 5.21, 22.52], [7.02, 9.542, 14.708], [1.068, 3.457, 20.761], [3.563, 8.706, 22.524], [5.42, 3.626, 18.126], [7.73, 5.237, 18.898], [0.343, 9.389, 16.46], [10.102, 10.455, 22.15], [1.735, 8.473, 15.087], [3.528, 3.283, 18.448], [3.558, 1.713, 22.519], [10.086, 3.64, 16.488], [7.435, 1.707, 21.05], [3.796, 6.611, 14.361], [3.599, 6.956, 20.564], [4.282, 8.897, 17.562], [8.814, 8.708, 22.523], [-0.195, 5.21, 18.476], [2.246, 8.711, 18.986], [3.555, 5.21, 22.524], [5.997, 5.206, 22.574], [3.593, 3.464, 20.564], [8.049, 7.697, 14.785], [4.852, 6.957, 22.15], [5.598, 9.258, 16.003], [2.187, 5.208, 21.048], [8.973, 3.68, 18.319], [6.452, 5.534, 17.124], [3.398, 7.114, 18.319], [6.318, 3.457, 20.76], [10.105, 6.957, 22.145], [8.247, 6.572, 16.766], [7.434, 3.691, 14.212], [7.844, 1.572, 18.802], [7.988, 8.807, 18.894], [8.844, 3.456, 20.566], [1.245, 4.835, 16.955], [3.085, 10.43, 18.318], [7.435, 5.207, 21.049], [6.322, 2.003, 17.25], [8.847, 10.456, 20.566], [0.748, 5.208, 22.571], [2.498, 3.33, 16.72], [9.146, 6.984, 18.472], [0.748, 1.706, 22.577], [6.004, 8.708, 22.575], [6.321, 10.456, 20.758], [4.847, 3.457, 22.148], [1.009, 5.29, 14.953], [4.364, 1.343, 17.428], [6.323, 6.958, 20.763], [4.855, 10.455, 22.148], [1.071, 10.458, 20.761], [3.598, 10.454, 20.567], [6.805, 10.424, 17.343], [8.848, 6.958, 20.563], [9.553, 8.87, 15.122], [2.19, 8.708, 21.05], [2.184, 1.708, 21.05], [2.35, 1.726, 19.021], [7.593, 3.631, 16.926], [1.074, 6.959, 20.756], [6.177, 7.37, 15.826], [10.098, 3.456, 22.15], [0.138, 7.86, 17.63], [7.44, 8.707, 21.051], [0.755, 8.706, 22.573], [5.176, 6.381, 18.26], [7.405, 10.251, 12.998], [3.993, 2.604, 14.227], [7.835, 8.257, 12.645], [6.131, 1.896, 15.335], [2.119, 6.81, 14.574], [5.336, 0.305, 12.448], [7.939, 1.374, 12.219], [8.959, 6.045, 14.196], [2.44, 6.499, 16.637], [5.565, 3.477, 14.369], [3.134, 1.53, 15.675], [9.555, 10.528, 17.548]]}, "run_times": ["melt and quench of 2 cells with the learned potential PET-MAD, 64 runs (156 atoms): 2,168 to 6,032 s each on 4 vCPUs (AMD EPYC, Intel Xeon).", "r²SCAN relaxation, 128 runs (156 atoms): 76 to 901 s each on 16 vCPUs (AMD EPYC, Intel Xeon).", "HSE06 single point, 4 runs (156 atoms): 387 to 695 s each on 16 vCPUs (AMD EPYC)."]}